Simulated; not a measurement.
{"formula": "HfTiCuZn", "space_group": "F-43m", "property": "a calculation that gave no result", "of": {"calculation": "magnetocrystalline anisotropy", "settings": {"functional": "r2SCAN", "self-consistent": false}}, "method": {"name": "magnetocrystalline anisotropy, for the crystal as relaxed in r²SCAN", "program": "dft"}, "notes": ["The remaining notes are on the crystal's structure and ground state.", "r²SCAN can give a metal moments that are too large, or that the real one lacks, and can choose the wrong order."], "caution": "The crystal's structure or ground state is in some doubt; see the notes after the results.", "structure": {"cell": {"a": 6.375}, "sites": [["Hf", "4a", 0, 0, 0], ["Ti", "4b", 0.5, 0.5, 0.5], ["Cu", "4c", 0.25, 0.25, 0.25], ["Zn", "4d", 0.75, 0.75, 0.75]], "relaxed_in": "r²SCAN", "starting_structure": "a calculated one from the Alexandria database"}, "ground_state": {"method": "r²SCAN", "program": "dft", "energy_above_hull_meV_per_atom": 71, "magnetic_order": "antiferromagnetic"}, "notes_on_the_results": {"notes": ["The anisotropy is not settled, since the spins' response to spin–orbit coupling could not be solved.", "The remaining notes are on the crystal's structure and ground state.", "In its magnetic order, a distortion strains the crystal by up to 0.5%, which is averaged out in the structure that is given."]}, "run_times": {"this_calculation": ["r²SCAN single point with force-theorem magnetic anisotropy, stopped by an error (8 atoms, 256 k-points, spin-polarised): 44 s on 16 vCPUs (Intel Xeon)."]}}